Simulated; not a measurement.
{"formula": "Ba2Sr2Bi2S", "space_group": "I4/mmm", "property": "Seebeck coefficient against doping and temperature", "of": {"carriers": "holes"}, "method": {"name": "Boltzmann equation at a constant relaxation time, on HSE06's bands with spin–orbit coupling", "program": "The DFT code and BoltzTraP2 26.3.1", "known_error": "In our tests on 16 doped crystals with gaps under 1 eV in r²SCAN, it missed 66 measured coefficients by 20 μV/K in the median, and nine in ten by under 70. Our tests had bands that were fitted to HSE06's levels at fewer k-points. Our checks add no k-points between the lines that a note describes, so a value can occasionally be off by several times what they show, above all where many bands cross near an edge, as in a supercell."}, "notes": ["Each mass is that of one parabolic band with as many holes and the same conductivity or Seebeck coefficient. Those are of the holes alone, and count the undoped crystal's own among them.", "The values without an axis are for grains of all orientations side by side.", "While one sign of carrier conducts, the coefficient depends on how the relaxation time changes with energy, and not on its length. The second set of values has scattering in proportion to the density of states, which in doped crystals missed measurements by more, nearly always falling short, and sometimes had the wrong sign.", "The highest power factor is sought among the dopings of 10¹⁷ to 10²¹ per cm³ that give the coefficient the carriers' own sign, and leave the Fermi level within 0.5 eV of the gap.", "Doping only moves the Fermi level in the static crystal's bands, which is crude at 10²¹ per cm³. Phonon drag and polarons are left out, and whether the crystal can be so doped or so heated isn't calculated.", "The remaining notes are on the crystal's structure and ground state.", "The ground state's two gaps alone don't show whether spin–orbit coupling has inverted the bands.", "Without spin–orbit coupling, the gap in r²SCAN+rVV10 of a compound of Pb, Bi or Po can be far wider than the real one, as it is in PbTe and Bi₂Te₃.", "With spin–orbit coupling a gap in r²SCAN+rVV10 is usually too narrow, unless the bands are inverted, so it needn't be nearer the real one than the gap without."], "caution": "Some of these results are doubtful; see the notes after them.", "values": {"net_doping_per_cm3": [1e+18, 1e+19, 1e+20, 1e+21], "seebeck_coefficient_microvolt_per_K": {"300 K": [438, 247, 86, 14], "600 K": [517, 330, 146, 32], "900 K": [153, 363, 189, 53]}, "seebeck_coefficient_with_scattering_by_density_of_states_microvolt_per_K": {"300 K": [null, null, 56, -26], "600 K": [441, 274, 101, -30], "900 K": [null, 285, 136, -21]}, "seebeck_coefficient_by_axis_microvolt_per_K": {"a": {"300 K": [455, 260, 89, 16], "600 K": [522, 336, 148, 37], "900 K": [127, 365, 192, 59]}, "c": {"300 K": [null, null, 74, -2], "600 K": [495, 305, 134, 4], "900 K": [300, 352, 175, 19]}}, "conductivity_over_relaxation_time_1e18_per_ohm_m_s": {"300 K": [0.089, 0.86, 6.9, 28], "600 K": [0.071, 0.69, 6.0, 27], "900 K": [0.15, 0.58, 5.1, 25]}, "conductivity_over_relaxation_time_by_axis_1e18_per_ohm_m_s": {"a": {"300 K": [0.096, 0.96, 8.6, 35], "600 K": [0.085, 0.83, 7.5, 35], "900 K": [0.19, 0.71, 6.3, 32]}, "c": {"300 K": [null, null, 3.6, 13], "600 K": [0.044, 0.42, 3.2, 12], "900 K": [0.067, 0.32, 2.6, 11]}}, "undoped_seebeck_coefficient_microvolt_per_K": {"300 K": null, "600 K": -51, "900 K": -46}, "undoped_seebeck_coefficient_with_scattering_by_density_of_states_microvolt_per_K": {"300 K": null, "600 K": -345, "900 K": -228}, "undoped_seebeck_coefficient_by_axis_microvolt_per_K": {"a": {"300 K": -217, "600 K": -96, "900 K": -75}, "c": {"300 K": null, "600 K": null, "900 K": 146}}, "undoped_conductivity_over_relaxation_time_1e18_per_ohm_m_s": {"300 K": 1.3e-05, "600 K": 0.012, "900 K": 0.14}, "undoped_conductivity_over_relaxation_time_by_axis_1e18_per_ohm_m_s": {"a": {"300 K": 1.6e-05, "600 K": 0.015, "900 K": 0.19}, "c": {"300 K": null, "600 K": 0.0049, "900 K": 0.055}}, "undoped_carriers_of_each_sign_per_cm3": {"300 K": 64000000000000.0, "600 K": 7.2e+16, "900 K": 1.1e+18}, "fermi_level_below_the_valence_band_top_eV": {"300 K": [-0.06, 0.0, 0.1, 0.4], "600 K": [-0.19, -0.07, 0.08, 0.38], "900 K": [-0.3, -0.16, 0.04, 0.36]}, "conductivity_mass_in_electron_masses": {"300 K": [0.32, 0.33, 0.41, 1.0], "600 K": [0.4, 0.41, 0.47, 1.0], "900 K": [0.5, 0.5, 0.56, 1.1]}, "seebeck_mass_in_electron_masses": {"300 K": [0.65, 0.66, 0.65, 0.45], "600 K": [0.65, 0.65, 0.63, 0.53], "900 K": [0.64, 0.64, 0.63, 0.6]}, "highest_power_factor_over_relaxation_time_1e10_W_per_m_K2_s": {"300 K": 6.5, "600 K": 13, "900 K": 18}, "doping_at_that_power_factor_per_cm3": {"300 K": 3e+19, "600 K": 7e+19, "900 K": 1e+20}, "seebeck_coefficient_at_that_power_factor_microvolt_per_K": {"300 K": 155, "600 K": 168, "900 K": 174}, "gap_of_these_bands_eV": 0.6}, "structure": {"cell": {"a": 5.515, "c": 18.292}, "sites": [["Ba", "4e", 0, 0, 0.1749], ["Sr", "4c", 0, 0.5, 0], ["Bi", "4e", 0, 0, 0.3694], ["S", "2a", 0, 0, 0]], "relaxed_in": "r²SCAN+rVV10", "starting_structure": "a calculated one from the Alexandria database"}, "ground_state": {"method": "r²SCAN+rVV10", "program": "dft", "energy_above_hull_meV_per_atom": 17, "magnetic_order": "none"}, "notes_on_the_results": {"notes": ["HSE06's levels were calculated at every k-point. A rough fit to them, from r²SCAN's bands, served only to choose the first of those k-points.", "The bands have a gap of 0.60 eV, against a gap of 0.48 eV in r²SCAN with spin–orbit coupling.", "Within 0.3 eV of their top, the valence bands have maxima at Γ (one valley), at the zone-boundary point k = (0, 0, 1) (one valley, 0.01 eV lower) and at Γ (one valley, 0.07 eV lower). Here k is in the reciprocal axes of the conventional cell. Valleys with a barrier of under 15 meV between them count as one. Where two bands cross, the interpolation can make the crossing look like a valley.", "The sums count the calculated bands' states within 1.2 eV of the band edges, with BoltzTraP2's limit on the Fermi function's argument (fd._FD_XMAX) set to 60. For the second set, our script finds the mean squared velocity at each energy in bins of 0.005 meV, on up to eight randomly shifted k-meshes.", "BoltzTraP2 interpolated the bands from 184 k-points that symmetry leaves distinct, and misses further points near the edges by about 1 meV. The crystal's lattice planes lie up to 9.1 Å apart, so each k-point near a band edge was put on a line of 12 across the zone, at right angles to those planes. As a check, the sums were repeated with lines of half as many, and with a Fourier series that is smoother from one line to the next, each time with other random shifts. That changes the given tables of Seebeck coefficients and conductivities by 5% or less, with a coefficient's size taken as at least 86 μV/K and at most 500. Any that it changes by over 5%, or doesn't give, is null, as is an axis's coefficient wherever its conductivity is. So is any mass or power factor that rests on one, or itself changes by over 10%, or whose best doping isn't settled.", "The undoped crystal's own electrons and holes change the coefficient by 10 μV/K or more up to 10¹⁹ per cm³ at 900 K, and the second set's often at heavier doping and lower temperature too. Those values hang on the gap, and on giving electrons and holes the same relaxation time.", "The undoped values hang on the gap, and the coefficient above all on the assumption that electrons and holes have the same relaxation time. At 300 and 600 K they hold only for a perfect crystal, since a real one's defects can outnumber so few carriers."]}, "run_times": {"this_property": ["r²SCAN single point, 2 runs (7 atoms): 9 s (32 k-points) and 13 s (147 k-points) on 4 vCPUs (AMD EPYC).", "r²SCAN single point with band energies, 4 runs (7 atoms, 100 k-points): from 12 s (bands at 6 k-points) to 22 s (bands at 59 k-points) on 4 vCPUs (AMD EPYC), summing to 60 s.", "r²SCAN+SOC single point with band energies, 4 runs (7 atoms, 64 k-points): from 11 s (bands at 43 k-points) to 21 s (bands at 26 k-points) on 16 vCPUs, summing to 65 s.", "r²SCAN+SOC single point with band energies, 2 runs (7 atoms, 64 k-points): 21 s (bands at 6 k-points) and 27 s (bands at 7 k-points) on 4 vCPUs (Intel Xeon).", "Gaussian-process model of a hybrid's correction to the bands, 4 runs: 1 s each on 4 vCPUs (AMD EPYC), summing to 4 s.", "HSE06+SOC single point with band energies, 3 runs (7 atoms, 25 k-points, light settings): from 97 s to 2.0 min (both of those: bands at 14 k-points) on 16 vCPUs (Intel Xeon), summing to 5.6 min.", "HSE06+SOC single point with band energies, 2 runs (7 atoms, 25 k-points, light settings): 12 min (bands at 114 k-points) and 16 min (bands at 90 k-points) on 16 vCPUs (Intel Xeon).", "BoltzTraP2, band interpolation and Boltzmann transport, 3 runs (7 atoms, 9 bands): from 11 s (184 irreducible k-points) to 14 s (139 irreducible k-points) on 4 vCPUs (AMD EPYC), summing to 38 s.", "BoltzTraP2, band interpolation and search for valleys (7 atoms, 9 bands, 94 irreducible k-points): 5 s on 4 vCPUs (AMD EPYC).", "Together these used 9.4 vCPU-hours."]}}